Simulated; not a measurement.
{"material": "amorphous SiO₂/largely crystalline HfO₂ with an oxide layer of 75% Sc and 25% Mo", "family": "dipole layers between amorphous silica and largely crystalline hafnia", "design": {"dopant": "Sc", "codopant": "Mo", "share": 25}, "added_cations_1e14_per_cm2": {"Mo": 1.81, "Sc": 5.44}, "method": "Learned potentials made this structure. NEP89 quenched the two films, and PET-MAD relaxed them, and then, with every mass set to 25 u, melted the middle of the stack at 5000 K, held it at 3200 K for 4.5 ps, cooled it to 1400 K in 9 ps and then to 100 K, and relaxed it. r²SCAN at 500 eV (PAW, Γ point, dipole correction) then relaxed it for up to 12 steps, towards 0.12 eV/Å. Atoms tagged 0 stayed where the potentials put them, and those tagged 2 moved as one body. The undoped stacks' and crystalline oxides' values were calculated beforehand in the DFT code, with the same PAW files. A threshold shift is the vacuum step of a blank, which is the same stack with a layer of HfO₂, less this stack's.", "check_against_measurements": "This method missed its check: for six elements, differences between mean shifts were 0.32 V off, where 0.25 was allowed and predicting no change gives 0.44. That supports a large change's direction, and not its size. The other quantities are unchecked. No measured shift was compared for Mo. Measured with Sc alone, in other stacks: −0.05 V for a whole film of its oxide, with fixed charge taken out (Adachi et al., ECS Transactions 11(4), 157, 2007).", "limits": "There is no silicon channel, gate metal or fixed charge, and the layer was put at the interface by hand. The potentials have no explicit long-range electrostatics. PET-MAD's energies favour large dipoles more than r²SCAN's do, so it probably exaggerates differences between layers. The slab's free faces can set its gap. The melt's height is fixed by an assumed volume for each oxide, which the added thickness mostly repeats.", "note": "This is one small glass. Its step scatters from glass to glass by 0.6 to 1.2 V, depending on the layer, so only the mean of many is a prediction. A state's shares are as the DFT code divides it among the atoms, and another division would give other shares.", "zero_of_the_shifts": "The blank only adds HfO₂ to HfO₂, which should shift nothing, yet its vacuum step lies 0.26 ± 0.05 V from that of the stack with no layer, for an unknown cause. So the zero of these shifts is unsure by about that much, and those from the blank were mostly more negative than the measured ones. This layer's mean shift is negative from the blank and positive from the stack with no layer, so the calculation doesn't show which way it moves a threshold.", "threshold_shift_of_all_cells_V": {"mean": -0.052, "standard_error": 0.078, "cells": 125, "mean_from_the_stack_with_no_layer": 0.204}, "r2SCAN": {"vacuum_step_hafnia_less_silica_eV": -2.386, "slab_gap_eV": 2.321, "highest_filled_state_shares": {"O": 0.96, "Si": 0.04, "Hf": 0.0, "Sc": 0.0, "Mo": 0.0}, "lowest_empty_state_shares": {"O": 0.39, "Si": 0.01, "Hf": 0.0, "Sc": 0.04, "Mo": 0.56}, "threshold_shift_V": 1.091, "largest_force_left_eV_per_angstrom": 0.096, "dopants": {"Mo": {"effective_coordination_number": 4.04, "oxygen_bond_angstrom": 1.792, "share_of_its_oxygens_on_Si": 0.38, "share_of_its_oxygens_on_Hf": 0.0}, "Sc": {"effective_coordination_number": 4.64, "oxygen_bond_angstrom": 2.075, "share_of_its_oxygens_on_Si": 0.29, "share_of_its_oxygens_on_Hf": 0.48}}, "Si_O_Si_bridges": 44, "oxygens_on_one_Si": 9, "O_O_bonds": 0}, "structure_from_the_learned_potentials": {"cell_angstrom": [10.5, 10.5, 29.0], "elements": "O O Si O O O O Si O O O Si O O O Si O Si Si O O O O O O O Si O Si Si O O O Si O O Si O Si O Si O O O O Si O O Si O Si O O O O Si O O Si O O Si Si O O Si Si O Si Si O O O O Hf O O O O O O O O O Hf Hf O Hf Hf O O Hf O Hf O O O Hf O Hf Hf O O O O O O Hf Hf O O O Hf Hf O O Hf O Hf O O Hf O O O Hf O O O O Hf Hf O Hf O O O Hf O O O O Hf Hf Sc Sc O O O O Sc Sc Mo O O O O O Mo Sc O O Sc O O O O", "tags": "10001001100001100100101100100110101011111001100111110011100001001111001122121112221222121112211211212121222122111212121122221221111222112111212111111111111111111111111", "positions_angstrom": [[6.313, 9.317, 9.763], [10.329, 9.98, 5.377], [3.38, 1.358, 6.08], [6.757, 5.049, 8.274], [0.719, 9.581, 9.981], [6.169, 8.656, 5.577], [4.841, 9.188, 7.759], [2.852, 0.41, 13.457], [7.344, 2.086, 15.425], [3.032, 5.545, 5.152], [8.821, 7.913, 5.453], [7.364, 7.682, 6.12], [7.902, 3.769, 6.305], [7.803, 7.362, 10.392], [2.686, 2.844, 10.044], [0.332, 0.782, 6.195], [10.494, 8.426, 7.485], [3.888, 2.164, 9.144], [10.331, 9.633, 8.574], [9.469, 2.91, 8.301], [8.914, 5.304, 9.716], [4.723, 3.605, 8.901], [4.887, 6.158, 9.584], [4.415, 0.672, 9.746], [10.488, 4.592, 6.597], [1.016, 7.548, 5.186], [9.818, 4.032, 9.451], [3.54, 8.05, 5.814], [9.413, 3.357, 6.74], [3.986, 6.904, 10.69], [0.382, 4.901, 14.539], [0.295, 0.471, 7.799], [9.78, 3.137, 10.763], [10.304, 8.426, 5.855], [3.779, 10.09, 14.481], [1.853, 0.997, 5.76], [0.69, 10.022, 11.571], [4.74, 7.123, 12.118], [2.691, 4.118, 11.119], [3.958, 3.461, 14.413], [0.146, 2.644, 11.988], [9.912, 2.078, 5.873], [6.963, 6.157, 5.817], [6.716, 4.719, 10.762], [0.815, 4.614, 9.066], [3.625, 4.202, 5.918], [1.872, 6.428, 7.317], [0.461, 1.126, 11.674], [7.596, 8.465, 9.226], [2.13, 9.906, 12.372], [5.738, 4.786, 9.466], [7.969, 0.724, 13.297], [3.558, 1.579, 7.687], [3.666, 2.724, 5.228], [2.734, 5.769, 10.859], [4.768, 9.574, 9.352], [3.853, 1.46, 12.682], [4.324, 0.111, 5.613], [2.386, 6.914, 5.834], [5.187, 4.408, 6.285], [7.48, 7.823, 7.72], [5.991, 7.163, 13.175], [4.714, 9.126, 6.158], [2.556, 3.998, 7.141], [10.026, 9.256, 12.393], [7.964, 5.841, 11.026], [4.51, 2.892, 13.03], [9.599, 2.799, 13.269], [6.7, 4.818, 6.662], [1.29, 4.928, 7.553], [7.219, 6.278, 12.621], [8.799, 9.56, 9.105], [6.421, 5.713, 23.784], [1.171, 8.467, 22.023], [3.032, 3.478, 18.117], [1.162, 5.739, 21.832], [6.187, 2.818, 12.997], [1.176, 10.001, 17.96], [9.969, 2.005, 16.725], [4.674, 8.468, 22.012], [4.673, 0.493, 21.827], [6.421, 0.462, 23.779], [9.17, 7.175, 14.505], [2.918, 5.714, 23.778], [9.923, 9.586, 22.321], [8.169, 1.75, 23.416], [8.094, 4.543, 18.196], [8.169, 6.998, 23.414], [1.196, 0.612, 19.761], [9.849, 4.572, 20.158], [2.875, 4.794, 16.456], [4.671, 1.751, 23.41], [4.669, 3.217, 22.021], [4.562, 0.747, 19.654], [6.418, 4.606, 20.197], [9.92, 8.151, 23.848], [1.73, 1.298, 14.316], [8.11, 0.763, 19.79], [6.418, 8.154, 23.835], [4.8, 6.047, 19.68], [4.67, 7.003, 23.405], [8.263, 7.428, 18.163], [6.418, 2.904, 23.845], [2.137, 2.282, 16.73], [1.166, 3.214, 22.02], [9.918, 5.709, 23.784], [8.177, 8.463, 22.023], [9.948, 8.465, 18.619], [9.916, 4.333, 22.314], [9.917, 2.902, 23.841], [2.965, 4.614, 20.042], [9.996, 1.827, 19.646], [8.188, 5.984, 19.717], [2.917, 4.335, 22.314], [9.996, 9.791, 20.203], [2.924, 8.153, 23.835], [2.871, 8.552, 18.186], [9.924, 0.461, 23.793], [9.729, 3.305, 18.294], [3.049, 7.104, 19.597], [2.918, 2.903, 23.841], [2.924, 9.586, 22.31], [8.176, 0.488, 21.836], [4.672, 5.738, 21.828], [4.857, 4.697, 18.082], [1.169, 1.75, 23.413], [2.925, 0.462, 23.777], [8.419, 9.955, 18.258], [6.49, 7.163, 20.007], [6.5, 9.874, 20.072], [6.368, 3.297, 18.647], [6.42, 4.335, 22.315], [8.167, 3.21, 22.021], [1.167, 7.0, 23.412], [6.348, 1.884, 20.113], [5.296, 6.799, 14.658], [8.168, 5.738, 21.832], [1.185, 5.846, 19.653], [8.08, 4.422, 14.509], [2.823, 9.848, 20.155], [1.166, 0.492, 21.832], [4.744, 2.171, 18.148], [6.427, 9.586, 22.31], [6.522, 8.644, 18.369], [8.734, 9.124, 13.811], [5.11, 8.928, 15.217], [4.586, 9.754, 18.311], [9.95, 7.07, 20.048], [6.604, 9.565, 16.452], [3.789, 8.441, 10.088], [2.119, 3.512, 15.104], [8.18, 0.517, 16.543], [7.778, 2.376, 13.772], [1.065, 7.352, 18.135], [1.012, 4.297, 18.292], [5.199, 7.172, 17.892], [9.378, 5.531, 12.085], [7.854, 1.988, 18.123], [9.343, 5.515, 13.904], [0.838, 0.767, 16.084], [1.468, 3.641, 12.157], [3.418, 7.978, 16.36], [4.324, 6.139, 16.32], [9.566, 10.114, 15.436], [2.711, 1.875, 19.553], [4.142, 3.931, 11.85], [6.574, 8.652, 13.611]]}, "structure_after_r2SCAN": {"cell_angstrom": [10.5, 10.5, 29.0], "elements": "O O Si O O O O Si O O O Si O O O Si O Si Si O O O O O O O Si O Si Si O O O Si O O Si O Si O Si O O O O Si O O Si O Si O O O O Si O O Si O O Si Si O O Si Si O Si Si O O O O Hf O O O O O O O O O Hf Hf O Hf Hf O O Hf O Hf O O O Hf O Hf Hf O O O O O O Hf Hf O O O Hf Hf O O Hf O Hf O O Hf O O O Hf O O O O Hf Hf O Hf O O O Hf O O O O Hf Hf Sc Sc O O O O Sc Sc Mo O O O O O Mo Sc O O Sc O O O O", "tags": "10001001100001100100101100100110101011111001100111110011100001001111001122121112221222121112211211212121222122111212121122221221111222112111212111111111111111111111111", "positions_angstrom": [[6.316, 9.283, 9.772], [10.329, 9.98, 5.377], [3.38, 1.358, 6.08], [6.757, 5.049, 8.274], [0.774, 9.501, 9.913], [6.169, 8.656, 5.577], [4.841, 9.188, 7.759], [2.917, 0.334, 13.314], [7.356, 1.991, 15.34], [3.032, 5.545, 5.152], [8.821, 7.913, 5.453], [7.364, 7.682, 6.12], [7.902, 3.769, 6.305], [7.853, 7.352, 10.366], [2.689, 2.806, 10.027], [0.332, 0.782, 6.195], [10.494, 8.426, 7.485], [3.907, 2.149, 9.134], [10.331, 9.633, 8.574], [9.469, 2.91, 8.301], [8.924, 5.265, 9.671], [4.723, 3.605, 8.901], [4.871, 6.147, 9.52], [4.453, 0.664, 9.73], [10.488, 4.592, 6.597], [1.016, 7.548, 5.186], [9.853, 4.007, 9.444], [3.54, 8.05, 5.814], [9.413, 3.357, 6.74], [3.977, 6.878, 10.632], [0.376, 4.8, 14.47], [0.295, 0.471, 7.799], [9.844, 3.126, 10.767], [10.304, 8.426, 5.855], [3.751, 10.022, 14.422], [1.853, 0.997, 5.76], [0.75, 9.939, 11.487], [4.771, 7.051, 12.039], [2.726, 4.068, 11.102], [4.043, 3.319, 14.332], [0.212, 2.545, 11.954], [9.912, 2.078, 5.873], [6.963, 6.157, 5.817], [6.718, 4.723, 10.741], [0.84, 4.6, 9.07], [3.625, 4.202, 5.918], [1.872, 6.428, 7.317], [0.5, 1.041, 11.556], [7.61, 8.465, 9.215], [2.203, 9.82, 12.248], [5.735, 4.78, 9.45], [8.024, 0.601, 13.248], [3.558, 1.579, 7.687], [3.666, 2.724, 5.228], [2.752, 5.718, 10.856], [4.778, 9.561, 9.345], [3.958, 1.352, 12.562], [4.324, 0.111, 5.613], [2.386, 6.914, 5.834], [5.187, 4.408, 6.285], [7.48, 7.823, 7.72], [6.03, 7.089, 13.063], [4.714, 9.126, 6.158], [2.556, 3.998, 7.141], [10.107, 9.149, 12.305], [7.998, 5.819, 10.965], [4.597, 2.79, 12.933], [9.68, 2.641, 13.242], [6.7, 4.818, 6.662], [1.29, 4.928, 7.553], [7.3, 6.246, 12.559], [8.804, 9.575, 9.119], [6.481, 5.457, 23.506], [1.231, 8.211, 21.746], [3.094, 3.251, 17.855], [1.223, 5.483, 21.555], [6.261, 2.694, 12.866], [1.244, 9.78, 17.69], [10.037, 1.786, 16.485], [4.735, 8.213, 21.734], [4.734, 0.238, 21.549], [6.482, 0.207, 23.502], [9.179, 7.073, 14.446], [2.979, 5.458, 23.5], [9.984, 9.331, 22.044], [8.229, 1.494, 23.139], [8.16, 4.315, 17.926], [8.23, 6.743, 23.136], [1.255, 0.373, 19.493], [9.889, 4.328, 19.898], [2.86, 4.624, 16.273], [4.731, 1.496, 23.133], [4.73, 2.961, 21.744], [4.614, 0.519, 19.38], [6.467, 4.351, 19.917], [9.981, 7.896, 23.571], [1.759, 1.238, 14.09], [8.176, 0.526, 19.528], [6.479, 7.898, 23.558], [4.858, 5.798, 19.41], [4.731, 6.748, 23.128], [8.308, 7.2, 17.902], [6.479, 2.648, 23.568], [2.184, 2.079, 16.498], [1.227, 2.958, 21.743], [9.978, 5.454, 23.506], [8.237, 8.208, 21.746], [10.0, 8.228, 18.334], [9.976, 4.077, 22.036], [9.978, 2.646, 23.564], [3.036, 4.371, 19.776], [10.066, 1.58, 19.395], [8.243, 5.744, 19.44], [2.978, 4.079, 22.036], [10.07, 9.532, 19.931], [2.984, 7.897, 23.557], [2.915, 8.318, 17.942], [9.984, 0.205, 23.515], [9.789, 3.071, 18.046], [3.101, 6.852, 19.337], [2.978, 2.647, 23.563], [2.984, 9.33, 22.032], [8.236, 0.232, 21.558], [4.732, 5.483, 21.551], [4.926, 4.47, 17.792], [1.229, 1.494, 23.135], [2.985, 0.206, 23.5], [8.494, 9.732, 18.001], [6.546, 6.914, 19.754], [6.561, 9.628, 19.807], [6.428, 3.054, 18.354], [6.481, 4.079, 22.038], [8.227, 2.954, 21.744], [1.228, 6.745, 23.135], [6.401, 1.642, 19.834], [5.379, 6.671, 14.528], [8.228, 5.482, 21.554], [1.244, 5.615, 19.381], [8.09, 4.288, 14.364], [2.878, 9.598, 19.886], [1.226, 0.236, 21.554], [4.797, 1.936, 17.881], [6.488, 9.33, 22.033], [6.577, 8.411, 18.118], [8.748, 8.989, 13.645], [5.1, 8.802, 15.076], [4.634, 9.538, 18.037], [10.002, 6.826, 19.763], [6.661, 9.384, 16.247], [3.787, 8.424, 10.07], [2.126, 3.356, 14.882], [8.238, 0.328, 16.307], [7.834, 2.268, 13.689], [1.123, 7.119, 17.878], [1.06, 4.058, 18.063], [5.226, 6.965, 17.657], [9.435, 5.49, 12.019], [7.94, 1.762, 17.898], [9.355, 5.426, 13.822], [0.904, 0.553, 15.84], [1.539, 3.542, 12.177], [3.438, 7.764, 16.12], [4.352, 5.914, 16.083], [9.647, 9.906, 15.255], [2.769, 1.631, 19.296], [4.191, 3.866, 11.797], [6.553, 8.592, 13.482]]}, "run_times": ["melt and quench of 2 cells with the learned potential PET-MAD, 64 runs (167 atoms): 2,486 to 5,265 s each on 4 vCPUs (AMD EPYC, Intel Xeon).", "r²SCAN relaxation, 127 runs (167 atoms): 100 to 968 s each on 16 vCPUs (AMD EPYC, Intel Xeon).", "HSE06 single point, 4 runs (167 atoms): 435 to 449 s each on 16 vCPUs (AMD EPYC)."]}